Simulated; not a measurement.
{"formula": "MnTe6O13", "space_group": "R-3", "property": "lattice thermal conductivity", "of": {"temperature_K": 600}, "method": {"name": "the phonons' Boltzmann equation with three-phonon, four-phonon and isotope scattering but none by spins, and wave-like tunnelling between branches, on forces from r²SCAN+U", "program": "The DFT code, phono3py 4.13 and FourPhonon 1.3, with our own scripts for the force constants", "known_error": "In our tests near 300 K, some in PBEsol, crystals that were too anharmonic for this method or had imaginary modes came out at 0.3 to 4 times the measured value."}, "notes": ["The forces are those of the antiferromagnetic state that was calculated, at 0 K. Heat that the spins carry is left out, and so is their scattering of phonons. That scattering would lower the lattice's part, above all where the spins are disordered. In our test at 300 K, MnF₂, MnO and MnTe, and NiO and Fe₂O₃ with a U, came out at 0.7 to 1.4 times their measured conductivities, but Cr₂O₃ at 3.4 times.", "An element's sites are numbered in the order in which the structure lists them.", "Wavevectors q are in the reciprocal axes of the conventional cell.", "The values leave out spin–orbit coupling.", "The remaining notes are on the crystal's structure and ground state.", "In our tests on oxides of divalent Mn or Ni, the gap in r²SCAN with a U was mostly too narrow, by up to 1.8 eV.", "r²SCAN+U can choose the wrong magnetic order, or give one to a crystal that really has none."], "caution": "Some of these results are doubtful; see the notes after them.", "values": {"conductivity_W_per_m_K": null}, "structure": {"cell": {"a": 10.28, "c": 19.419}, "sites": [["Mn", "6c", 0, 0, 0.2435], ["Te", "18f", 0.0604, 0.231, 0.9083], ["Te", "18f", 0.0839, 0.2372, 0.4032], ["O", "6c", 0, 0, 0.4098], ["O", "18f", -0.0006, 0.7481, 0.4461], ["O", "18f", 0.0492, 0.1962, 0.8141], ["O", "18f", 0.0537, 0.1816, 0.0711], ["O", "18f", 0.0884, 0.8819, 0.3077]], "relaxed_in": "r²SCAN+U (U = 1.7 eV on Mn)", "starting_structure": "a measured one from the Crystallography Open Database"}, "ground_state": {"method": "r²SCAN+U", "program": "dft", "energy_above_hull_meV_per_atom": 0, "magnetic_order": "antiferromagnetic"}, "notes_on_the_results": {"notes": ["The conductivity isn't settled, since at 600 K the calculated widths of its phonons are on average 8.8% of their frequencies, and we trust this perturbation theory only up to 8%. The fitted force constants give no imaginary phonon.", "The solution itself came to 1.07 W/(m K), as a mean over directions. That and the figures below may be far off, and count as no values. In our tests, crystals that were too anharmonic mostly came out at 0.4 to 0.9 times their measured conductivities, but CuI at 4 times. The force constants were fitted to the forces in 48 randomly displaced supercells, with Born charges found by perturbation theory with PBEsol+U, on the crystal as relaxed in that, with a U of 3.9 eV on Mn.", "By direction, the solution came to 1.16 W/(m K) in the plane of a and b, and 0.89 along c.", "The heat capacity is 2.61 MJ/(m³ K). In displacements as large as classical thermal motion's, the cubic forces are 21% of the harmonic ones. The strongest bonds set that figure, which says little of a loosely held atom. Over all the modes, most of which carry little heat, the phonons' widths are on average 8.8% of their frequencies. Four-phonon collisions make 20% of the scattering of those that carry the heat.", "Half of the heat is carried by phonons below 32 cm⁻¹, and nine tenths below 212, in a spectrum that reaches 788 and whose widest gap runs from 503 to 559. Half is carried by free paths of over 12 nm, in modes that hold 0.29% of the heat capacity. Half is carried by phonons that are faster than 2.2 km/s, and half by those that live longer than 4.7 ps. These medians follow whichever modes still carry the heat, so more scattering can raise them.", "By frequency, in steps of 50 cm⁻¹ from zero, the shares of the heat are 77, 8, 3, 2, 1, 1, 2 and 2%, with 4% above 400. By branch, counted from the lowest at each wavevector, the first 6 carry 22, 29, 25, 1, 1 and 1%, and the other 114 together 21%.", "These are the 8 modes with the largest shares of the heat on this mesh of 225 wavevectors, each with its number of equivalent wavevectors, its frequency, speed and lifetime, and their joint share: branch 3 at q = (1/5, 0, 0), ×6, 29 cm⁻¹, 3.5 km/s, 7.4 ps, 7.8%; branch 2 at q = (1/5, 0, 0), ×6, 20 cm⁻¹, 2.5 km/s, 14 ps, 7.6%; branch 3 at q = (0, 1/5, 1/3), ×6, 33 cm⁻¹, 3.4 km/s, 6.0 ps, 4.7%; branch 3 at q = (0, 0, 1/3), ×2, 22 cm⁻¹, 3.8 km/s, 14 ps, 4.2%; branch 1 at q = (1/5, 0, 1/3), ×6, 21 cm⁻¹, 2.3 km/s, 9.9 ps, 3.6%; branch 2 at q = (1/5, 0, 1/3), ×6, 23 cm⁻¹, 2.4 km/s, 8.2 ps, 3.3%; branch 1 at q = (1/5, 0, 0), ×6, 14 cm⁻¹, 1.8 km/s, 12 ps, 3.3%; branch 2 at q = (0, 1/5, 1/3), ×6, 23 cm⁻¹, 2.4 km/s, 8.1 ps, 3.2%. The modes nearest Γ also stand for the longer waves that the mesh misses, so their shares, and those of the lowest frequencies, depend on the mesh. The four-phonon rates are sampled at random, so the lifetime and share of a mode that is scattered mostly that way can be far off.", "It would be 11% higher without four-phonon scattering, the same with one isotope of each element, and the same by relaxation times. Tunnelling between modes gives 60% of it, or 0.64 W/(m K), which is left out of the shares of the heat above. Our own correction for the longest sound waves, which phono3py's mesh samples poorly, gives 7% of the conductivity. In grains of 100 nm, whose walls scatter every phonon, it is 1.01 W/(m K), or 94% as much. That includes 0.64 W/(m K) of tunnelling, which was calculated again with the walls' scattering added to the modes' widths. Of the heat in those grains, tunnelling aside, half is carried below 33 cm⁻¹ and nine tenths below 274, and the lowest three branches carry 73%. With tunnelling, the conductivity within such a grain is 1.10 W/(m K) along a, 1.10 along b and 0.82 along c. Tunnelling isn't calculated again for the mean values without four-phonon scattering and with one isotope of each element, but is held at 0.64 W/(m K).", "By the fitted force constants, the lowest optical mode at Γ is 53 cm⁻¹, moving the atoms mostly perpendicular to c, with 85% of its kinetic energy on Te (45% on Te1 and 41% on Te2) and 14% on O; and the lowest mode of the waves that double the cell, at q = (1/2, 0, 1/2), is 40 cm⁻¹, with 81% of its kinetic energy on Te (47% on Te2 and 34% on Te1) and 17% on O. Under 40 cm⁻¹ the fit can be off by tens of cm⁻¹, and can hide a weak instability. A mode can be low because its atoms are heavy, so these shares needn't show which atom is held most loosely.", "At 600 K its phonons are strongly damped. Heat then also shifts their frequencies, which is left out, and can change the value by a third or more.", "A separate calculation of its harmonic spectrum, by frozen waves, found no imaginary mode at its own wavevectors."]}, "run_times": {"this_property": ["Drawing of randomly displaced supercells: 6 s on 4 vCPUs (AMD EPYC).", "r²SCAN+U single point, 52 runs (spin-polarised): from 24 s (120 atoms, 2 k-points) to 2.6 min (200 atoms, 4 k-points) on 16 vCPUs (AMD EPYC), summing to 51 min.", "PBEsol+U single point, 2 runs (40 atoms, spin-polarised): 18 s (3×3×3 k-mesh) and 33 s (81 k-points) on 16 vCPUs (AMD EPYC).", "PBEsol+U relaxation (40 atoms, 3×3×3 k-mesh, spin-polarised, 8 steps): 37 s on 16 vCPUs (AMD EPYC).", "PBEsol+U single point with band energies, 3 runs (40 atoms, 81 k-points, spin-polarised): from 82 s (bands at 36 k-points) to 2.3 min (bands at 57 k-points) on 16 vCPUs (AMD EPYC), summing to 5.2 min.", "PBEsol+U DFPT permittivity and Born charges with their ground state (40 atoms, 3×3×3 k-mesh, further k-points of its own for the field's response, spin-polarised): 2.3 min on 16 vCPUs (AMD EPYC).", "phono3py and FourPhonon, phonon Boltzmann transport with three-phonon scattering and randomly sampled four-phonon processes, after a fit of force constants to given forces (40 atoms, 225 three-phonon q-points): 15 min on 16 vCPUs (AMD EPYC).", "Together these used 20 vCPU-hours."]}}